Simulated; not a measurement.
{"formula": "LaTaO4", "space_group": "P2_1/c", "property": "point defect", "of": {"defect": "Mg on La's site"}, "method": {"name": "HSE06 supercell at one k-point, with the atoms held where r²SCAN left them after a search in PBEsol, and corrected for its size", "program": "VASP 6.6.1, with our DFT code for the band gap and the permittivities, and pydefect 0.10.1 for the correction", "known_error": "Only two deep acceptors' levels were checked, which were 0.06 and 0.13 eV deeper than measured."}, "notes": ["Charges from +3 to −1 were calculated, in a supercell of 48 atoms whose images lie 9.5 Å apart. There, at one mean-value k-point, away from Γ, VASP relaxed 15 defect structures with PBEsol, and then, with r²SCAN, the best at each charge that the defect held. A relaxation stops, often at its first step in the second functional, once it is predicted to gain under 4 meV more in the first or 8 meV in the second, and that gain is counted. One that runs out of steps may have up to 50 meV left. The size correction (after Kumagai and Oba) uses a static permittivity of 28 to 120 by axis.", "This Mg has no valence electron left to give once the defect's charge is −1, so at +1 the further holes are on the host's atoms. Only the nearest neighbours are listed, so longer bonds may be left out.", "In such a compound of Ta, HSE06's gap may be too wide as well as too narrow, and the levels' depths err with it.", "The remaining notes are on the crystal's structure and ground state.", "In a wide-gap oxide of Ti, V, Nb, Ta, Mo or W, the gap in r²SCAN is typically 0 to 15% below the measured edge of absorption, by our tests."], "caution": "Some of these results are doubtful; see the notes after them.", "values": {"host_band_gap_eV": 5.03, "stable_charges": [2, 1, -1], "transition_levels": [{"charges": "+2/+1", "above_valence_band_eV": 0.84, "below_conduction_band_eV": 4.19}, {"charges": "+1/-1", "above_valence_band_eV": 1.09, "below_conduction_band_eV": 3.93}]}, "structure": {"cell": {"a": 7.67, "b": 5.576, "c": 7.822, "beta": 101.4}, "sites": [["La", "4e", 0.1552, 0.2275, 0.4027], ["Ta", "4e", 0.3329, 0.7344, 0.197], ["O", "4e", 0.1183, 0.5171, 0.1686], ["O", "4e", 0.1649, -0.01, 0.1368], ["O", "4e", 0.332, 0.6662, 0.9479], ["O", "4e", 0.4474, 0.083, 0.7894]], "relaxed_in": "r²SCAN", "starting_structure": "a measured one from the Crystallography Open Database"}, "ground_state": {"method": "r²SCAN", "program": "our DFT code", "energy_above_hull_meV_per_atom": 0, "magnetic_order": "none"}, "notes_on_the_results": {"notes": ["VASP then ran HSE06 on six of the defect's structures and on the perfect cell, with the atoms held. Those are the states that were stable in r²SCAN or might become so, and the hybrid hasn't tested any other charge. The valence-band top is the perfect cell's highest level, moved by r²SCAN's step from its k-point to the true top, and the gap of 5.0 eV is HSE06's by our DFT code. These values leave out spin–orbit coupling, which narrows the ground state's gap by 0.05 eV.", "As the Fermi level rises through the gap, the defect's charge goes from +2 to +1, then −1. (+2/+1) lies 0.84 eV above the valence-band top and 4.19 eV below the conduction-band bottom. (+1/−1) lies 1.09 eV above the valence-band top and 3.93 eV below the conduction-band bottom. It takes more than one electron at once (negative U), and there the charge 0 lies 0.22 eV higher.", "Counting from the valence-band top, the study from r²SCAN's energies, in the same gap, has (+2/+1) at 0.97 eV; (+1/−1) at 1.01 eV.", "At a charge of −1, it has 4 O at 2.03 to 2.10 Å, where La had 8 O at 2.37 to 2.82 Å (of which 4 O are now 2.82 to 3.47 Å away), and lies 0.8 Å off the site. At a charge of +1, it has 5 O at 1.96 to 2.68 Å, where La had 8 O at 2.37 to 2.82 Å (of which 3 O are now 2.95 to 3.46 Å away), and lies 0.8 Å off the site, and one O atom has moved 1.0 Å off its site, and two O have formed a bond of 1.51 Å. At a charge of +2, with one unpaired electron and 75% of the atoms' spin on two O, it has 6 O at 1.94 to 2.58 Å, where La had 8 O at 2.37 to 2.82 Å (of which 2 O are now 3.27 to 3.58 Å away), and lies 0.8 Å off the site, and one O atom has moved 1.2 Å off its site, and two O have formed a bond of 1.39 Å.", "At a charge of +2, HSE06 leaves a force of 2.3 eV/Å, net of any in the perfect cell, on an atom, so that state might gain up to some tenths of an eV by relaxing."]}, "run_times": {"this_property": ["Our DFT code, r²SCAN single point (24 atoms, 32 k-points): 9 s on 4 vCPUs (AMD EPYC 9R45).", "Our DFT code, HSE06 single point with band energies (24 atoms, 18 k-points, bands at 5 k-points): 2.4 min on 16 vCPUs (AMD EPYC).", "Our DFT code, r²SCAN single point with band energies (24 atoms, 54 k-points, bands at 4 k-points): 18 s on 4 vCPUs (Intel Xeon Platinum 8488C).", "Our DFT code, r²SCAN DFPT Γ-point phonons, permittivity and Born charges with their ground state (24 atoms, 32 k-points, further k-points of its own for the field's response): 7.3 min on 4 vCPUs (Intel Xeon Platinum 8488C).", "Our DFT code, r²SCAN DFPT Γ-point phonons with their ground state (24 atoms, 120 k-points): 90 s on 16 vCPUs (AMD EPYC).", "pydefect, finite-size charge corrections, 31 runs: 2 to 3 s each on 4 vCPUs (AMD EPYC), summing to 63 s.", "Its runs, timed or not, include those on the perfect crystal, and the semilocal search for the defect's structures."]}}